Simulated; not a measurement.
{"formula": "Mg2Zn3SeS4", "space_group": "I-4m2", "property": "point defect", "of": {"defect": "Mg vacancy"}, "method": {"name": "DD-RSH-CAM supercell at one k-point, with the atoms held where r²SCAN left them after a search in PBEsol, and corrected for its size", "program": "VASP 6.6.1, with our DFT code for the band gap and the permittivities, and pydefect 0.10.1 for the correction"}, "notes": ["Charges from +4 to −2 were calculated, in a supercell of 90 atoms whose images lie 11.7 Å apart. There, at one mean-value k-point, away from Γ, VASP relaxed 33 defect structures with PBEsol, and then, with r²SCAN, the best at each charge that the defect held. A relaxation stops, often at its first step in the second functional, once it is predicted to gain under 4 meV more in the first or 8 meV in the second, and that gain is counted. One that runs out of steps may have up to 50 meV left. The size correction (after Kumagai and Oba) uses a static permittivity of 7.5 to 7.9 by axis.", "The remaining notes are on the crystal's structure and ground state.", "The gap in r²SCAN is typically 20 to 30% too narrow, by our tests."], "caution": "Some of these results are doubtful; see the notes after them.", "structure": {"cell": {"a": 3.917, "c": 27.898}, "sites": [["Mg", "4e", 0, 0, 0.1925], ["Zn", "2a", 0, 0, 0], ["Zn", "4e", 0, 0, 0.4066], ["Se", "2c", 0, 0.5, 0.25], ["S", "4f", 0, 0.5, 0.0467], ["S", "4f", 0, 0.5, 0.6403]], "relaxed_in": "r²SCAN", "starting_structure": "a calculated one, made by putting other elements into a structure from the Materials Project or the Crystallography Open Database and relaxing it with the learned potential PET-OMat"}, "values": {"host_band_gap_eV": 4.25, "stable_charges": [4, 3, 2, 0, -1, -2], "further_charges_may_be_stable": true, "transition_levels": [{"charges": "+4/+3", "above_valence_band_eV": 0.27, "below_conduction_band_eV": 3.99}, {"charges": "+3/+2", "above_valence_band_eV": 0.49, "below_conduction_band_eV": 3.77}, {"charges": "+2/0", "above_valence_band_eV": 1.11, "below_conduction_band_eV": 3.14}, {"charges": "0/-1", "above_valence_band_eV": 1.77, "below_conduction_band_eV": 2.48}, {"charges": "-1/-2", "above_valence_band_eV": 2.15, "below_conduction_band_eV": 2.11}]}, "ground_state": {"method": "r²SCAN", "program": "our DFT code", "energy_above_hull_meV_per_atom": 41, "magnetic_order": "none"}, "notes_on_the_results": {"notes": ["VASP then ran DD-RSH-CAM on seven of the defect's structures and on the perfect cell, with the atoms held. Those are the states that were stable in r²SCAN or might become so, and the hybrid hasn't tested any other charge. The valence-band top is the perfect cell's highest level, moved by r²SCAN's step from its k-point to the true top, and the gap of 4.3 eV is DD-RSH-CAM's by our DFT code. DD-RSH-CAM's share of exact exchange falls from 100% at short range to 21% at long range, which is the inverse of the crystal's electronic permittivity, and is half way between at 0.4 Å.", "As the Fermi level rises through the gap, the defect's charge goes from +4 to +3, then +2, then 0, then −1, then −2. (+4/+3) lies 0.27 eV above the valence-band top and 3.99 eV below the conduction-band bottom. (+3/+2) lies 0.49 eV above the valence-band top and 3.77 eV below the conduction-band bottom. (+2/0) lies 1.11 eV above the valence-band top and 3.14 eV below the conduction-band bottom. It takes more than one electron at once, and there the charge +1 lies at most 1.11 eV higher (which is what a free hole adds to the charge of 0), so the size of any negative U isn't known. (0/−1) lies 1.77 eV above the valence-band top and 2.48 eV below the conduction-band bottom. (−1/−2) lies 2.15 eV above the valence-band top and 2.11 eV below the conduction-band bottom.", "Counting from the valence-band top, the study from r²SCAN's energies, in HSE06's gap of 3.5 eV, has (+2/0) at 0.68 eV; (0/−1) unsettled at 0.78 eV; (−1/−2) at 2.02 eV. That puts (+2/0) 2.85 eV and (−1/−2) 1.51 eV below HSE06's conduction-band bottom. That study's energy at a charge of −1 isn't plain r²SCAN's, whose self-interaction tends to spread a carrier. The trapped hole's energy is taken from its orbital, as calculated in the same structure without that carrier.", "At a charge of −2, its 2 nearest S (at first 2.44 Å away) move about 0.05 Å inwards, and its 2 nearest Se (at first 2.53 Å away) move about 0.1 Å inwards. At a charge of −1, with one unpaired electron and 88% of the atoms' spin on two Se, its 2 nearest S (at first 2.44 Å away) move about 0.05 Å inwards, and its 2 nearest Se (at first 2.53 Å away) move about 0.25 Å inwards. At a charge of 0, one Se atom nearby moves 1.0 Å towards the site, and then has 1 Se at 2.41 Å and 2 Mg at 2.64 Å, while one other Se atom moves 0.6 Å. At a charge of +2, one Se atom nearby moves 3.0 Å, into the empty site, and then has 2 S at 2.41 Å and 1 Se at 2.70 Å. At a charge of +3, with one unpaired electron and 72% of the atoms' spin on two Se, one Se atom nearby moves 2.7 Å, into the empty site, and then has 2 S at 2.31 Å and 1 Se at 2.69 Å.", "At a charge of +3, DD-RSH-CAM leaves a force of 0.9 eV/Å, net of any in the perfect cell, on an atom, so that state might gain up to some tenths of an eV by relaxing. With self-interaction taken out, the study in r²SCAN traps a hole 2.02 eV from the valence-band top, at a charge of −1. Methods can differ by half an eV or more on such a carrier, even on one structure.", "At a charge of 0 or above, the vacancy's holes can bond the anions around it in many ways. So further starting structures brought those anions together, or moved one towards the empty site. The most promising new structures, if any, were also relaxed in r²SCAN, and count where it finds them clearly lower. A still lower one isn't ruled out. That near the valence-band top, and at so high a charge, (+4/+3) may not lie in the gap at all, given the error of the correction for the cell's size.", "At a charge of +2 and +3 it has in effect become Se on Mg's site beside a vacancy of Se. No barrier to that change was calculated, so a plain vacancy may persist, with other levels. Only the nearest neighbours are listed, so longer bonds may be left out.", "The charge +3 is stable by only 0.11 eV, which is within this method's error, so it may not be stable at all."], "on_the_method": {"known_error": "This sort of defect wasn't checked systematically, but donors' levels deeper than 0.1 eV were 0.4 eV from measured ones on average, and anion vacancies' 0.2 eV."}}, "run_times": {"this_property": ["Our DFT code, r²SCAN DFPT permittivity and Born charges with their ground state (10 atoms, 81 k-points, further k-points of its own for the field's response): 20 s on 16 vCPUs (AMD EPYC).", "Our DFT code, RPA@r²SCAN dielectric matrix at one q-point with its ground state (10 atoms, 9 k-points, 893 empty bands, 150 eV screening cutoff): 32 s on 16 vCPUs (AMD EPYC).", "Our DFT code, DD-RSH-CAM single point (10 atoms, 49 k-points): 41 s on 16 vCPUs (AMD EPYC).", "Our DFT code, DD-RSH-CAM's screened stand-in single point with band energies (10 atoms, 49 k-points, bands at 2 k-points): 58 s on 16 vCPUs (AMD EPYC).", "Our DFT code, r²SCAN single point (10 atoms, 49 k-points): 7 s on 4 vCPUs (AMD EPYC).", "Our DFT code, HSE06 single point with band energies (10 atoms, 49 k-points, bands at 2 k-points): 62 s on 16 vCPUs (AMD EPYC).", "Our DFT code, r²SCAN single point with band energies (10 atoms, 144 k-points, bands at 4 k-points): 10 s on 4 vCPUs (AMD EPYC).", "Our DFT code, r²SCAN DFPT Γ-point phonons, permittivity and Born charges with their ground state (10 atoms, 81 k-points, further k-points of its own for the field's response): 51 s on 4 vCPUs (AMD EPYC 9R45).", "pydefect, finite-size charge corrections, 46 runs: 2 to 8 s each on 4 vCPUs (AMD EPYC), summing to 2.3 min.", "Its runs, timed or not, include those on the perfect crystal, and the semilocal search for the defect's structures."]}}